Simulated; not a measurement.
{"formula": "BaAu(SeO3)2", "space_group": "C2/c", "property": "magnetic ground state among collinear orders", "method": {"name": "r²SCAN", "program": "dft", "known_error": "On insulators without a U in our tests, it told rightly whether a magnet has a net moment or is an antiferromagnet in 124 of 135, missed measured ordered moments by 0.4 μB on average, and gave an order to 9 of 22 that really have none. Its competing phases and elements may have used any of our builds. Put on one zero, their energies agreed within 0.13 meV per atom in nine of ten, but about one magnetic run in fifty ended in another state."}, "notes": ["The moments are spins alone, and a site's is that within a sphere whose radius is about 0.4 of its atom's shortest bond.", "A label such as O1 counts that element's sites, in the structure's order.", "The values with spin–orbit coupling rest on a further run, with no atom moved and the spins started along c. All the others leave it out."], "caution": "Some of these results are doubtful; see the notes after them.", "values": {"magnetic_order": "antiferromagnetic", "kind_of_order_is_decided_in_this_method": true, "net_moment_μB_per_formula_unit": 0.0, "site_moments_μB": {"Au": [0.46, -0.46], "O1": [0.08, -0.08], "O2": [0.1, -0.1]}, "with_spin_orbit": {"sizes_of_spin_moments_μB": {"Au": 0.45}}, "without_it_on_the_same_k_points": {"sizes_of_spin_moments_μB": {"Au": 0.46}}, "list_of_orders": [{"order": "the ground state's order (spins opposed in half of the Au–Au pairs at 4.85 Å and all at 8.20 Å)", "energy_meV_per_magnetic_atom": -37}, {"order": "spins opposed in half of the Au–Au pairs at 4.85 Å and none at 8.20 Å", "energy_meV_per_magnetic_atom": -37}, {"order": "spins opposed in all of the Au–Au pairs at 4.85 Å and all at 8.20 Å", "energy_meV_per_magnetic_atom": -0.6}, {"order": "spins opposed in all of the Au–Au pairs at 4.85 Å and none at 8.20 Å", "energy_meV_per_magnetic_atom": -0.4}, {"order": "parallel spins", "energy_meV_per_magnetic_atom": 0}]}, "structure": {"cell": {"a": 8.061, "b": 5.405, "c": 16.4, "beta": 88.4}, "sites": [["Ba", "4e", 0, 0.0305, 0.25], ["Au", "4a", 0, 0, 0], ["Se", "8f", 0.1212, 0.4981, 0.3993], ["O", "8f", 0.0038, 0.2349, 0.8957], ["O", "8f", 0.0367, 0.2815, 0.092], ["O", "8f", 0.1746, 0.4684, 0.3004]], "relaxed_in": "r²SCAN", "starting_structure": "a calculated one from the Open Quantum Materials Database"}, "ground_state": {"method": "r²SCAN", "program": "dft", "energy_above_hull_meV_per_atom": 94}, "notes_on_the_results": {"notes": ["By their coarse meshes of k-points, the list's energies can be several meV off.", "Spins are opposed in half of the Au–Au pairs at 4.85 Å and in all at 5.41 Å. The spins form alternating (112) layers, 4.0 Å apart.", "This is the lowest state found from 17 collinear starts. The list's distances and energies, per Au, are from rougher runs with fewer k-points, on one structure close to the final one. With the two compared states relaxed and with the full k-points, this state lies 30 meV per Au below parallel spins. The list leaves out further states, from −0.1 up.", "Without a U, the gap in r²SCAN of a compound with moments on an open d shell can be several times too narrow."]}}